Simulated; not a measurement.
{"material": "amorphous SiO₂/largely crystalline HfO₂ with an oxide layer of 75% Dy and 25% Sn", "family": "dipole layers between amorphous silica and largely crystalline hafnia", "design": {"dopant": "Dy", "codopant": "Sn", "share": 25}, "added_cations_1e14_per_cm2": {"Dy": 5.44, "Sn": 1.81}, "method": "Learned potentials made this structure. NEP89 quenched the two films, and PET-MAD relaxed them, and then, with every mass set to 25 u, melted the middle of the stack at 5000 K, held it at 3200 K for 4.5 ps, cooled it to 1400 K in 9 ps and then to 100 K, and relaxed it. r²SCAN in our DFT code at 500 eV (PAW, Γ point, dipole correction) then relaxed it for up to 12 steps, towards 0.12 eV/Å. Atoms tagged 0 stayed where the potentials put them, and those tagged 2 moved as one body. The undoped stacks' and crystalline oxides' values were calculated beforehand in our DFT code, with the same PAW files. A threshold shift is the vacuum step of a blank, which is the same stack with a layer of HfO₂, less this stack's. The learned potential is poor for open 4f shells, so it melted Y in place of Dy, and only the DFT relaxation tells the two apart. There Dy is trivalent, with its 4f electrons held in the core, so their levels are left out of the gap.", "check_against_measurements": "This method missed its check: for six elements, differences between mean shifts were 0.32 V off, where 0.25 was allowed and predicting no change gives 0.44. That supports a large change's direction, and not its size. The other quantities are unchecked. Measured with Dy alone, in other stacks: about −0.25 V from a 1 nm cap, of which an unknown share reached the interface (Van Elshocht et al., Journal of Vacuum Science and Technology B 27, 209, 2009). No measured shift was compared for Sn.", "limits": "There is no silicon channel, gate metal or fixed charge, and the layer was put at the interface by hand. The potentials have no explicit long-range electrostatics. PET-MAD's energies favour large dipoles more than r²SCAN's do, so it probably exaggerates differences between layers. The slab's free faces can set its gap. The melt's height is fixed by an assumed volume for each oxide, which the added thickness mostly repeats.", "note": "This is one small glass. Its step scatters from glass to glass by 0.6 to 1.2 V, depending on the layer, so only the mean of many is a prediction. A state's shares are as our DFT code divides it among the atoms, and another division would give other shares.", "caution": "Some of these results are doubtful; see the notes after them.", "zero_of_the_shifts": "The blank only adds HfO₂ to HfO₂, which should shift nothing, yet its vacuum step lies 0.26 ± 0.05 V from that of the stack with no layer, for an unknown cause. So the zero of these shifts is unsure by about that much, and those from the blank were mostly more negative than the measured ones. This layer's mean shift is negative from the blank and positive from the stack with no layer, so the calculation doesn't show which way it moves a threshold.", "threshold_shift_of_all_cells_V": {"mean": -0.245, "standard_error": 0.073, "cells": 123, "mean_from_the_stack_with_no_layer": 0.01}, "left_out_of_the_mean_because": "the gap was under 0.2 eV", "r2SCAN": {"vacuum_step_hafnia_less_silica_eV": -2.122, "slab_gap_eV": 0.116, "highest_filled_state_shares": {"O": 0.95, "Si": 0.05, "Hf": 0.0, "Dy": 0.0, "Sn": 0.0}, "lowest_empty_state_shares": {"O": 0.97, "Si": 0.0, "Hf": 0.02, "Dy": 0.0, "Sn": 0.0}, "threshold_shift_V": 0.194, "largest_force_left_eV_per_angstrom": 1.477, "dopants": {"Dy": {"effective_coordination_number": 6.2, "oxygen_bond_angstrom": 2.297, "share_of_its_oxygens_on_Si": 0.3, "share_of_its_oxygens_on_Hf": 0.73}, "Sn": {"effective_coordination_number": 4.09, "oxygen_bond_angstrom": 2.091, "share_of_its_oxygens_on_Si": 0.44, "share_of_its_oxygens_on_Hf": 0.78}}, "Si_O_Si_bridges": 42, "oxygens_on_one_Si": 12, "O_O_bonds": 0}, "structure_from_the_learned_potentials": {"cell_angstrom": [10.5, 10.5, 29.0], "elements": "O O O O Si O O Si Si Si O O Si O O O O Si Si O O O O O Si Si O Si O O O O O Si Si Si O Si Si Si Si O O O O O O Si O O O O O O O O O O Si Si Si O O Si O O Si O O O Si O O O O O Hf O O Hf O O O O Hf O O O O O O O Hf O Hf O Hf O O Hf O O Hf Hf Hf Hf O Hf Hf O O Hf O O Hf O O O O O O Hf Hf O Hf O O O O O Hf Hf Hf O O Hf O Hf O O Hf O O O O O O Dy Dy Sn O O Dy Dy Dy O O O O Sn O Dy O O O", "tags": "101101000001100010010001011001010111111110001101100101011110111010010001211112222122122111112211122211121112211212122121211121121212222212211222111111111111111111111", "positions_angstrom": [[2.968, 7.036, 9.734], [8.428, 9.501, 7.384], [1.255, 2.413, 9.519], [3.84, 6.614, 12.221], [6.46, 1.243, 5.908], [6.546, 9.498, 11.982], [7.334, 5.438, 5.625], [0.918, 10.482, 6.422], [5.293, 10.36, 8.152], [8.407, 6.592, 6.083], [3.147, 2.494, 5.991], [9.986, 5.82, 13.008], [6.82, 8.209, 11.036], [2.041, 4.934, 5.961], [6.105, 4.55, 7.874], [6.341, 0.931, 7.5], [5.19, 0.131, 9.725], [0.314, 2.493, 8.234], [7.405, 8.448, 8.08], [1.907, 9.969, 10.268], [0.814, 1.424, 7.144], [8.409, 8.034, 5.252], [5.873, 8.886, 7.691], [3.036, 3.977, 10.733], [0.693, 5.272, 6.829], [5.368, 10.402, 12.604], [5.562, 1.385, 11.957], [3.574, 0.929, 6.036], [9.287, 2.164, 8.628], [5.346, 2.757, 9.637], [3.861, 0.274, 7.512], [3.798, 9.909, 12.313], [2.281, 0.068, 5.524], [0.68, 9.504, 9.268], [3.349, 6.046, 13.651], [0.774, 5.12, 12.281], [7.721, 7.197, 11.886], [1.388, 6.713, 9.574], [9.084, 1.219, 10.034], [6.909, 2.587, 16.771], [2.312, 10.477, 11.769], [7.872, 6.982, 7.575], [10.147, 10.115, 5.473], [5.003, 0.852, 5.238], [5.355, 7.747, 10.55], [0.413, 7.987, 9.695], [0.218, 3.897, 7.493], [5.921, 1.458, 10.365], [2.37, 1.579, 11.724], [9.927, 5.966, 6.058], [1.153, 6.205, 8.056], [5.023, 5.344, 9.987], [7.592, 0.254, 5.247], [1.405, 9.995, 13.038], [3.555, 4.084, 8.001], [7.471, 1.224, 10.101], [4.54, 5.414, 14.484], [7.288, 1.391, 15.82], [1.883, 2.933, 10.947], [6.264, 4.364, 6.243], [4.236, 6.591, 10.635], [9.87, 10.372, 9.548], [0.943, 5.861, 10.851], [4.898, 4.13, 8.915], [9.556, 1.388, 11.566], [6.743, 2.852, 5.793], [3.355, 4.049, 6.376], [0.632, 3.577, 11.829], [0.94, 9.397, 7.626], [4.732, 4.597, 5.687], [8.635, 9.6, 5.775], [7.595, 8.593, 9.665], [4.536, 9.522, 21.947], [8.816, 9.376, 14.226], [5.54, 6.124, 17.933], [5.901, 4.213, 19.646], [9.651, 4.266, 18.594], [7.305, 0.775, 23.707], [2.007, 9.52, 21.741], [0.765, 2.522, 23.329], [7.305, 7.778, 23.718], [10.384, 0.87, 16.243], [7.305, 4.27, 23.713], [4.862, 4.276, 23.755], [4.317, 0.698, 18.523], [4.861, 7.77, 23.758], [4.54, 2.524, 21.942], [8.326, 7.836, 20.014], [2.875, 0.697, 15.792], [8.401, 4.144, 20.176], [3.131, 4.317, 19.922], [3.039, 2.286, 18.079], [6.01, 2.522, 23.336], [9.783, 9.521, 21.95], [1.526, 2.124, 16.067], [3.135, 9.531, 18.183], [6.959, 2.487, 19.714], [4.863, 0.774, 23.758], [7.256, 6.03, 21.758], [6.008, 9.522, 23.339], [0.45, 5.731, 17.916], [5.807, 0.782, 19.985], [9.087, 7.418, 14.416], [0.76, 6.022, 23.332], [1.746, 2.546, 19.642], [1.675, 9.397, 19.609], [0.348, 2.671, 18.013], [3.422, 7.772, 22.226], [6.004, 6.023, 23.339], [0.591, 4.293, 20.012], [0.609, 7.65, 19.772], [8.669, 7.774, 22.24], [2.914, 6.468, 17.772], [7.255, 9.524, 21.754], [6.897, 6.05, 19.581], [4.539, 6.024, 21.939], [10.117, 4.276, 23.76], [8.28, 9.758, 17.912], [2.058, 7.775, 23.705], [8.407, 0.838, 20.024], [9.785, 6.026, 21.946], [1.803, 6.063, 19.601], [7.084, 9.581, 19.59], [0.671, 0.779, 19.722], [3.425, 4.273, 22.224], [3.146, 0.788, 20.16], [5.696, 2.178, 17.872], [2.012, 2.525, 21.741], [5.858, 7.876, 19.679], [2.058, 4.269, 23.698], [4.494, 7.93, 18.126], [3.427, 0.772, 22.224], [8.673, 4.274, 22.238], [10.118, 0.774, 23.758], [9.788, 2.526, 21.946], [0.763, 9.52, 23.331], [3.166, 7.706, 20.063], [8.675, 0.773, 22.236], [2.058, 0.77, 23.695], [0.376, 9.452, 18.045], [9.819, 0.654, 18.118], [2.009, 6.029, 21.745], [10.116, 7.77, 23.762], [7.26, 2.528, 21.752], [4.939, 8.152, 16.103], [5.706, 9.751, 17.95], [2.672, 7.197, 14.696], [3.359, 9.444, 14.737], [9.532, 7.699, 17.936], [1.684, 6.019, 16.167], [1.993, 5.186, 13.372], [8.303, 5.784, 18.182], [6.18, 6.137, 15.71], [10.128, 0.742, 13.583], [4.33, 4.202, 17.931], [7.696, 5.953, 14.204], [5.417, 10.208, 14.208], [0.782, 2.372, 14.352], [7.926, 7.684, 16.089], [7.959, 5.182, 12.302], [8.156, 2.726, 17.933], [6.975, 9.708, 15.846], [0.074, 7.129, 15.749], [6.332, 4.007, 16.332], [2.325, 4.158, 16.316]]}, "structure_after_r2SCAN": {"cell_angstrom": [10.5, 10.5, 29.0], "elements": "O O O O Si O O Si Si Si O O Si O O O O Si Si O O O O O Si Si O Si O O O O O Si Si Si O Si Si Si Si O O O O O O Si O O O O O O O O O O Si Si Si O O Si O O Si O O O Si O O O O O Hf O O Hf O O O O Hf O O O O O O O Hf O Hf O Hf O O Hf O O Hf Hf Hf Hf O Hf Hf O O Hf O O Hf O O O O O O Hf Hf O Hf O O O O O Hf Hf Hf O O Hf O Hf O O Hf O O O O O O Dy Dy Sn O O Dy Dy Dy O O O O Sn O Dy O O O", "tags": "101101000001100010010001011001010111111110001101100101011110111010010001211112222122122111112211122211121112211212122121211121121212222212211222111111111111111111111", "positions_angstrom": [[2.95, 7.155, 9.666], [8.428, 9.501, 7.384], [1.273, 2.43, 9.522], [3.73, 6.626, 12.115], [6.46, 1.243, 5.908], [6.441, 9.495, 11.982], [7.334, 5.438, 5.625], [0.918, 10.482, 6.422], [5.293, 10.36, 8.152], [8.407, 6.592, 6.083], [3.147, 2.494, 5.991], [9.812, 5.77, 12.585], [6.786, 8.245, 11.012], [2.041, 4.934, 5.961], [6.105, 4.55, 7.874], [6.341, 0.931, 7.5], [5.154, 0.115, 9.726], [0.314, 2.493, 8.234], [7.405, 8.448, 8.08], [1.812, 9.986, 10.198], [0.814, 1.424, 7.144], [8.409, 8.034, 5.252], [5.873, 8.886, 7.691], [2.991, 3.872, 11.044], [0.693, 5.272, 6.829], [5.207, 10.405, 12.5], [5.463, 1.391, 11.915], [3.574, 0.929, 6.036], [9.287, 2.164, 8.628], [5.287, 2.761, 9.64], [3.861, 0.274, 7.512], [3.691, 9.824, 12.152], [2.281, 0.068, 5.524], [0.596, 9.476, 9.224], [3.196, 5.999, 13.478], [0.665, 5.052, 12.086], [7.672, 7.216, 11.882], [1.389, 6.743, 9.525], [9.015, 1.181, 9.944], [6.727, 2.34, 16.164], [2.194, 10.392, 11.708], [7.872, 6.982, 7.575], [10.147, 10.115, 5.473], [5.003, 0.852, 5.238], [5.361, 7.724, 10.507], [0.361, 7.965, 9.731], [0.218, 3.897, 7.493], [5.869, 1.459, 10.336], [2.199, 1.489, 11.829], [9.927, 5.966, 6.058], [1.153, 6.205, 8.056], [4.902, 5.32, 10.001], [7.592, 0.254, 5.247], [1.306, 9.844, 12.967], [3.555, 4.084, 8.001], [7.411, 1.223, 10.063], [4.242, 5.186, 14.338], [7.305, 1.187, 15.25], [1.81, 2.846, 11.007], [6.264, 4.364, 6.243], [4.189, 6.639, 10.554], [9.77, 10.311, 9.487], [1.05, 5.716, 10.69], [4.898, 4.13, 8.915], [9.502, 1.349, 11.458], [6.743, 2.852, 5.793], [3.355, 4.049, 6.376], [0.506, 3.479, 11.842], [0.94, 9.397, 7.626], [4.732, 4.597, 5.687], [8.635, 9.6, 5.775], [7.598, 8.607, 9.672], [4.24, 9.347, 21.335], [8.568, 9.2, 13.856], [5.324, 5.936, 17.402], [5.601, 3.996, 19.015], [9.336, 4.108, 17.978], [7.009, 0.601, 23.094], [1.711, 9.345, 21.128], [0.469, 2.347, 22.717], [7.008, 7.603, 23.106], [10.421, 0.675, 15.631], [7.008, 4.096, 23.1], [4.565, 4.101, 23.143], [3.996, 0.503, 17.79], [4.565, 7.595, 23.146], [4.244, 2.349, 21.33], [8.05, 7.636, 19.383], [3.0, 0.705, 15.707], [8.091, 4.024, 19.551], [2.819, 4.179, 19.363], [2.771, 2.25, 17.636], [5.714, 2.348, 22.723], [9.487, 9.347, 21.337], [1.554, 2.063, 15.874], [2.835, 9.263, 17.45], [6.626, 2.284, 19.117], [4.567, 0.6, 23.146], [6.96, 5.856, 21.145], [5.712, 9.347, 22.726], [0.194, 5.521, 17.308], [5.498, 0.62, 19.352], [8.798, 7.214, 13.877], [0.463, 5.848, 22.719], [1.434, 2.445, 19.137], [1.432, 9.262, 18.968], [0.111, 2.476, 17.431], [3.126, 7.597, 21.614], [5.708, 5.848, 22.726], [0.26, 4.137, 19.414], [0.34, 7.545, 19.028], [8.373, 7.599, 21.628], [2.696, 6.176, 17.229], [6.958, 9.349, 21.141], [6.669, 5.854, 19.007], [4.242, 5.85, 21.326], [9.821, 4.101, 23.148], [8.021, 9.593, 17.369], [1.762, 7.601, 23.092], [8.144, 0.67, 19.409], [9.489, 5.851, 21.333], [1.527, 5.896, 19.016], [6.765, 9.381, 19.022], [0.34, 0.628, 19.178], [3.128, 4.099, 21.611], [2.846, 0.512, 19.476], [5.467, 1.908, 17.189], [1.715, 2.35, 21.128], [5.576, 7.674, 19.144], [1.762, 4.094, 23.086], [4.248, 7.699, 17.586], [3.13, 0.598, 21.612], [8.376, 4.1, 21.626], [9.822, 0.599, 23.146], [9.491, 2.351, 21.334], [0.467, 9.345, 22.718], [2.87, 7.56, 19.446], [8.379, 0.599, 21.623], [1.762, 0.596, 23.082], [0.102, 9.456, 17.33], [9.476, 0.569, 17.678], [1.712, 5.854, 21.133], [9.82, 7.596, 23.15], [6.964, 2.353, 21.139], [4.811, 7.944, 15.59], [5.417, 9.539, 17.41], [2.518, 7.166, 14.474], [3.193, 9.319, 14.581], [9.274, 7.565, 17.329], [1.397, 5.852, 15.63], [1.737, 5.225, 13.313], [8.037, 5.611, 17.536], [6.073, 5.898, 15.266], [9.813, 0.362, 13.288], [4.112, 4.087, 17.323], [7.571, 5.545, 13.777], [5.142, 10.258, 14.094], [-0.056, 2.129, 14.538], [7.682, 7.478, 15.564], [7.87, 5.052, 11.818], [7.94, 2.494, 17.383], [6.766, 9.494, 15.414], [-0.178, 6.982, 15.208], [6.165, 3.774, 15.783], [2.084, 3.973, 15.749]]}, "notes_on_the_results": {"known_limit": "Where our DFT code holds a lanthanide's 4f shell in the core, it uses pslibrary's PAW files with an added f projector. That projector was set by agreement with VASP, so a repeat in VASP isn't wholly independent. "}, "run_times": ["melt and quench of 2 cells with the learned potential PET-MAD, 64 runs (165 atoms): 2,145 to 5,283 s each on 4 vCPUs (AMD EPYC, Intel Xeon).", "r²SCAN relaxation in our DFT code, 126 runs (165 atoms): 118 to 1,327 s each on 16 vCPUs (AMD EPYC, Intel Xeon).", "HSE06 single point in our DFT code, 4 runs (165 atoms): 868 to 1,175 s each on 16 vCPUs (AMD EPYC, Intel Xeon)."]}